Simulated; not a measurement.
{"material": "Ni(111) on RuO₂(101) (rutile structure)", "family": "metal films on metallic oxides", "design": {"metal": "Ni(111)", "substrate": "RuO2(101)"}, "interface": "Ni(111) on RuO₂(101) (rutile structure)", "metal_structure": "fcc", "model": "A clean film on a clean face, at 0 K. It is strained to a common cell with at least six of its atoms to a layer, and never to a smaller one or a multiple of that, even where the two lattices match, so it usually meets the face at many different sites. The work of adhesion is the work to part them, or twice the metal's surface energy if that is less. The contact angle follows from it by the Young–Dupré equation.", "method": "r²SCAN+rVV10 with PAW at 450 eV, in the DFT code. The learned potential PET-MAD searched for the face's reconstruction and the film's placing, and DFT relaxed the lowest that it found, with the ceramic's lower half held and the film's outer layers rigid. There is no dipole correction. Each material's crystal and surface energy, and an insulator's band edges, were calculated once beforehand, and aren't among this design's timed runs.", "check_against_measurements": {"summary": "No measurement of wetting was found for these crystals, so the values are unchecked. On insulating oxides and halides, the same method's changes were 0.73 J/m² off, against 0.84 for predicting none.", "properties": {}}, "warnings": ["The pair was screened for reactions by a potential with no spin, which can miss this metal's."], "caution": "Some of these results are doubtful; see the notes after them.", "work_of_adhesion_J_per_m2": 2.74, "work_to_part_J_per_m2": 2.74, "work_to_part_before_sides_relax_J_per_m2": 3.93, "work_to_part_by_PET_MAD_J_per_m2": 2.38, "contact_angle_degrees": 84, "metal_surface_energy_J_per_m2": 2.47, "ceramic_surface_energy_mean_of_both_faces_J_per_m2": 1.82, "first_layer_above_highest_ceramic_atom_angstrom": 1.39, "first_layer_to_nearest_ceramic_atom": {"Ni–O": {"least_angstrom": 1.86, "mean_angstrom": 2.02}, "Ni–Ru": {"least_angstrom": 2.5, "mean_angstrom": 2.75}}, "in_the_top_angstrom_of_a_cell_of_the_bare_face": "2 O and 2 Ru", "area_angstrom2": 72.9, "film_principal_strains": [0.0522, -0.0489], "angle_as_laid_between_film_shortest_in_plane_bond_and_face_shortest_repeat_degrees": 27.6, "k_mesh": [6, 2, 1], "crystals": ["RuO₂ is indexed in P42/mnm, with a = 4.467 Å, c = 3.104 Å, as DFT relaxed it. It started from the Crystallography Open Database's entry 9007541, which PET-MAD relaxed first."], "structure_relaxed_by_PET_MAD": {"cell_angstrom": [[0.0, 4.467, 0.0], [-16.318, 0.0, 0.0], [0.0, 0.0, 27.661]], "elements": ["O", "O", "O", "O", "O", "O", "Ru", "Ru", "Ru", "Ru", "Ru", "Ru", "O", "O", "O", "O", "O", "O", "O", "O", "O", "O", "O", "O", "Ru", "Ru", "Ru", "Ru", "Ru", "Ru", "O", "O", "O", "O", "O", "O", "O", "O", "O", "O", "O", "O", "Ru", "Ru", "Ru", "Ru", "Ru", "Ru", "O", "O", "O", "O", "O", "O", "O", "O", "O", "O", "O", "O", "Ru", "Ru", "Ru", "Ru", "Ru", "Ru", "O", "O", "O", "O", "O", "O", "Ni", "Ni", "Ni", "Ni", "Ni", "Ni", "Ni", "Ni", "Ni", "Ni", "Ni", "Ni", "Ni", "Ni", "Ni", "Ni", "Ni", "Ni", "Ni", "Ni", "Ni", "Ni", "Ni", "Ni", "Ni", "Ni", "Ni", "Ni", "Ni", "Ni", "Ni", "Ni", "Ni", "Ni", "Ni", "Ni", "Ni", "Ni", "Ni", "Ni", "Ni", "Ni", "Ni", "Ni", "Ni", "Ni", "Ni", "Ni", "Ni", "Ni", "Ni", "Ni", "Ni", "Ni", "Ni", "Ni"], "positions_angstrom": [[-4.715, 3.171, 5.501], [-10.154, 3.171, 5.501], [-15.594, 3.171, 5.501], [-1.996, 3.525, 5.5], [-7.435, 3.525, 5.5], [-12.875, 3.525, 5.5], [-3.49, 4.348, 6.234], [-8.929, 4.348, 6.234], [-14.368, 4.348, 6.234], [-0.77, 2.35, 6.234], [-6.209, 2.35, 6.234], [-11.649, 2.35, 6.234], [-2.409, 1.334, 6.985], [-7.848, 1.334, 6.985], [-13.288, 1.334, 6.985], [-5.129, 0.897, 6.985], [-10.568, 0.897, 6.985], [-16.008, 0.897, 6.985], [-0.999, 3.106, 7.987], [-6.439, 3.106, 7.987], [-11.878, 3.106, 7.987], [-3.719, 3.593, 7.987], [-9.158, 3.593, 7.987], [-14.598, 3.593, 7.987], [-5.311, 0.017, 8.744], [-10.75, 0.017, 8.744], [-16.19, 0.017, 8.744], [-2.591, 2.215, 8.743], [-8.031, 2.215, 8.743], [-13.47, 2.215, 8.743], [-4.193, 1.364, 9.532], [-9.632, 1.364, 9.532], [-15.072, 1.364, 9.532], [-1.473, 0.869, 9.532], [-6.912, 0.869, 9.532], [-12.352, 0.869, 9.532], [-2.777, 3.093, 10.51], [-8.209, 3.102, 10.516], [-13.654, 3.096, 10.517], [-0.052, 3.596, 10.517], [-5.492, 3.601, 10.514], [-10.94, 3.605, 10.507], [-1.648, 4.454, 11.308], [-7.083, 4.468, 11.319], [-12.534, 4.473, 11.305], [-4.37, 2.227, 11.306], [-9.807, 2.247, 11.303], [-15.247, 2.231, 11.324], [-0.502, 1.343, 12.116], [-5.961, 1.367, 12.112], [-11.394, 1.368, 12.108], [-3.231, 0.867, 12.116], [-8.658, 0.888, 12.102], [-14.127, 0.863, 12.112], [-4.559, 3.117, 13.039], [-10.021, 3.186, 13.016], [-15.43, 3.114, 13.096], [-1.859, 3.511, 13.024], [-7.262, 3.578, 13.087], [-12.728, 3.578, 13.037], [-3.405, -0.101, 13.858], [-8.847, -0.048, 13.854], [-14.253, -0.063, 13.888], [-0.695, 2.274, 13.877], [-6.084, 2.289, 13.89], [-11.57, 2.324, 13.855], [-2.058, 1.086, 14.695], [-7.674, 1.382, 14.777], [-13.055, 1.285, 14.683], [-4.895, 0.935, 14.693], [-10.22, 1.123, 14.65], [-15.843, 0.847, 14.8], [-16.025, 6.707, 16.167], [-14.95, 4.447, 16.303], [-18.458, 6.681, 16.147], [-17.277, 4.355, 15.782], [-20.811, 6.623, 16.093], [-19.562, 4.354, 16.342], [-23.168, 6.754, 16.316], [-21.877, 4.36, 16.107], [-25.458, 6.837, 15.687], [-24.212, 4.489, 16.158], [-27.684, 6.865, 16.373], [-26.613, 4.542, 16.152], [-29.992, 6.835, 16.082], [-28.939, 4.58, 16.108], [-16.112, 3.576, 18.168], [-14.918, 5.882, 18.204], [-18.397, 3.548, 18.178], [-17.253, 5.764, 18.127], [-20.761, 3.545, 18.18], [-19.59, 5.837, 18.198], [-23.083, 3.637, 18.192], [-21.923, 5.812, 18.186], [-25.417, 3.557, 18.064], [-24.27, 5.829, 18.21], [-27.749, 3.715, 18.221], [-26.561, 5.863, 18.208], [-30.077, 3.623, 18.159], [-28.915, 5.887, 18.2], [-16.089, 5.005, 20.16], [-14.924, 2.772, 20.16], [-18.42, 5.005, 20.16], [-17.255, 2.772, 20.16], [-20.752, 5.005, 20.16], [-19.586, 2.772, 20.16], [-23.083, 5.005, 20.16], [-21.917, 2.772, 20.16], [-25.414, 5.005, 20.16], [-24.248, 2.772, 20.16], [-27.745, 5.005, 20.16], [-26.58, 2.772, 20.16], [-30.076, 5.005, 20.16], [-28.911, 2.772, 20.16], [-16.089, 6.494, 22.161], [-14.924, 4.261, 22.161], [-18.42, 6.494, 22.161], [-17.255, 4.261, 22.161], [-20.752, 6.494, 22.161], [-19.586, 4.261, 22.161], [-23.083, 6.494, 22.161], [-21.917, 4.261, 22.161], [-25.414, 6.494, 22.161], [-24.248, 4.261, 22.161], [-27.745, 6.494, 22.161], [-26.58, 4.261, 22.161], [-30.076, 6.494, 22.161], [-28.911, 4.261, 22.161]]}, "structure_relaxed_by_DFT": {"cell_angstrom": [[0.0, 4.467, 0.0], [-16.318, 0.0, 0.0], [0.0, 0.0, 27.661]], "elements": ["O", "O", "O", "O", "O", "O", "Ru", "Ru", "Ru", "Ru", "Ru", "Ru", "O", "O", "O", "O", "O", "O", "O", "O", "O", "O", "O", "O", "Ru", "Ru", "Ru", "Ru", "Ru", "Ru", "O", "O", "O", "O", "O", "O", "O", "O", "O", "O", "O", "O", "Ru", "Ru", "Ru", "Ru", "Ru", "Ru", "O", "O", "O", "O", "O", "O", "O", "O", "O", "O", "O", "O", "Ru", "Ru", "Ru", "Ru", "Ru", "Ru", "O", "O", "O", "O", "O", "O", "Ni", "Ni", "Ni", "Ni", "Ni", "Ni", "Ni", "Ni", "Ni", "Ni", "Ni", "Ni", "Ni", "Ni", "Ni", "Ni", "Ni", "Ni", "Ni", "Ni", "Ni", "Ni", "Ni", "Ni", "Ni", "Ni", "Ni", "Ni", "Ni", "Ni", "Ni", "Ni", "Ni", "Ni", "Ni", "Ni", "Ni", "Ni", "Ni", "Ni", "Ni", "Ni", "Ni", "Ni", "Ni", "Ni", "Ni", "Ni", "Ni", "Ni", "Ni", "Ni", "Ni", "Ni", "Ni", "Ni"], "positions_angstrom": [[-4.715, 3.171, 5.501], [-10.154, 3.171, 5.501], [-15.594, 3.171, 5.501], [-1.996, 3.525, 5.5], [-7.435, 3.525, 5.5], [-12.875, 3.525, 5.5], [-3.49, 4.348, 6.234], [-8.929, 4.348, 6.234], [-14.368, 4.348, 6.234], [-0.77, 2.35, 6.234], [-6.209, 2.35, 6.234], [-11.649, 2.35, 6.234], [-2.409, 1.334, 6.985], [-7.848, 1.334, 6.985], [-13.288, 1.334, 6.985], [-5.129, 0.897, 6.985], [-10.568, 0.897, 6.985], [-16.008, 0.897, 6.985], [-0.999, 3.106, 7.987], [-6.439, 3.106, 7.987], [-11.878, 3.106, 7.987], [-3.719, 3.593, 7.987], [-9.158, 3.593, 7.987], [-14.598, 3.593, 7.987], [-5.311, 0.017, 8.744], [-10.75, 0.017, 8.744], [-16.19, 0.017, 8.744], [-2.591, 2.215, 8.743], [-8.031, 2.215, 8.743], [-13.47, 2.215, 8.743], [-4.193, 1.364, 9.532], [-9.632, 1.364, 9.532], [-15.072, 1.364, 9.532], [-1.473, 0.869, 9.532], [-6.912, 0.869, 9.532], [-12.352, 0.869, 9.532], [-2.763, 3.101, 10.515], [-8.198, 3.112, 10.519], [-13.642, 3.104, 10.521], [-0.041, 3.587, 10.522], [-5.482, 3.593, 10.518], [-10.925, 3.6, 10.513], [-1.645, 4.447, 11.312], [-7.085, 4.469, 11.317], [-12.53, 4.467, 11.308], [-4.366, 2.228, 11.303], [-9.803, 2.247, 11.302], [-15.244, 2.226, 11.322], [-0.496, 1.325, 12.109], [-5.954, 1.353, 12.108], [-11.388, 1.353, 12.098], [-3.219, 0.888, 12.121], [-8.658, 0.901, 12.1], [-14.116, 0.877, 12.121], [-4.57, 3.116, 13.042], [-10.026, 3.17, 13.036], [-15.445, 3.095, 13.101], [-1.85, 3.523, 13.057], [-7.272, 3.587, 13.102], [-12.728, 3.572, 13.054], [-3.437, -0.108, 13.862], [-8.872, -0.055, 13.875], [-14.284, -0.096, 13.893], [-0.729, 2.25, 13.865], [-6.112, 2.295, 13.875], [-11.602, 2.301, 13.846], [-2.129, 1.126, 14.737], [-7.687, 1.364, 14.777], [-13.09, 1.279, 14.693], [-4.931, 0.956, 14.705], [-10.293, 1.077, 14.667], [-15.867, 0.867, 14.805], [-16.018, 6.725, 16.216], [-14.928, 4.43, 16.333], [-18.46, 6.725, 16.221], [-17.265, 4.407, 15.962], [-20.825, 6.66, 16.162], [-19.589, 4.372, 16.357], [-23.198, 6.778, 16.37], [-21.906, 4.386, 16.163], [-25.452, 6.879, 15.692], [-24.222, 4.509, 16.248], [-27.671, 6.89, 16.407], [-26.597, 4.551, 16.238], [-29.989, 6.824, 16.157], [-28.931, 4.568, 16.18], [-16.116, 3.623, 18.213], [-14.919, 5.898, 18.252], [-18.406, 3.619, 18.226], [-17.253, 5.828, 18.198], [-20.751, 3.58, 18.228], [-19.59, 5.873, 18.247], [-23.076, 3.659, 18.252], [-21.923, 5.834, 18.237], [-25.415, 3.568, 18.129], [-24.265, 5.86, 18.279], [-27.755, 3.716, 18.273], [-26.572, 5.872, 18.27], [-30.089, 3.637, 18.222], [-28.913, 5.895, 18.254], [-16.093, 5.051, 20.233], [-14.928, 2.817, 20.233], [-18.424, 5.051, 20.233], [-17.259, 2.817, 20.233], [-20.756, 5.051, 20.233], [-19.59, 2.817, 20.233], [-23.087, 5.051, 20.233], [-21.921, 2.817, 20.233], [-25.418, 5.051, 20.233], [-24.252, 2.817, 20.233], [-27.749, 5.051, 20.233], [-26.584, 2.817, 20.233], [-30.08, 5.051, 20.233], [-28.915, 2.817, 20.233], [-16.093, 6.54, 22.234], [-14.928, 4.306, 22.234], [-18.424, 6.54, 22.234], [-17.259, 4.306, 22.234], [-20.756, 6.54, 22.234], [-19.59, 4.306, 22.234], [-23.087, 6.54, 22.234], [-21.921, 4.306, 22.234], [-25.418, 6.54, 22.234], [-24.252, 4.306, 22.234], [-27.749, 6.54, 22.234], [-26.584, 4.306, 22.234], [-30.08, 6.54, 22.234], [-28.915, 4.306, 22.234]]}, "notes_on_the_results": {"known_limit": "There is no Hubbard U, and no spin unless the metal is a magnet, so the oxide's metal ions at the cut face may be poorly described. ", "warnings": ["The ceramic's highest atom, from which the height is taken, is one O that stands 0.25 Å higher than the top of the bare face. It needn't have risen alone."]}, "run_times": ["search of a film's placings with PET-MAD (128 atoms): 173 s on 16 vCPUs (AMD EPYC).", "r²SCAN+rVV10 relaxation of a slab (128 atoms): 966 s on 60 vCPUs (AMD EPYC).", "r²SCAN+rVV10 relaxation of a slab, 4 runs (56 to 72 atoms): 54 to 1,834 s each on 16 vCPUs (AMD EPYC, Intel Xeon)."]}